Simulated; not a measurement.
{"formula": "K3HgF6", "space_group": "P2_1/c", "property": "band gap", "method": {"name": "HSE06, without phonons or spin–orbit coupling, but for the values that name the coupling", "program": "dft", "known_error": "We have no test on such magnets, and in our tests on 44 magnetic insulators of 3d metals HSE06 missed the measured gap by 0.7 eV on average."}, "notes": ["The least direct gap is taken within one spin.", "HSE06's band edges were sought on its k-mesh, at points where the ground state's bands lie at or near their edges, and where its own levels pointed to a narrower gap. So a place that symmetry doesn't fix is usually taken from those bands, and is only rough.", "That is with the moments along c, and is only an estimate, since a magnet's band edges may be other states in the two methods.", "Coordinates of k are in the reciprocal axes of the conventional cell.", "The remaining notes are on the crystal's structure and ground state.", "r²SCAN can choose the wrong magnetic order, or give one to a crystal that really has none."], "caution": "The crystal's structure or ground state is in some doubt; see the notes after the results.", "values": {"band_gap_eV": 1.49, "gap_type": "indirect", "valence_top_at": "zone-boundary point k = (0.5, 0, 0)", "conduction_bottom_at": "Γ", "least_direct_gap_eV": 1.55, "least_direct_gap_at": "near k = (0.25, 0.2, −0.23)", "band_gap_with_spin_orbit_eV": 1.52, "sizes_of_the_largest_moments_within_atomic_spheres_μB": {"Hg": 0.37, "F": 0.17}}, "structure": {"cell": {"a": 6.287, "b": 6.658, "c": 10.574, "beta": 124.18}, "sites": [["K", "2a", 0, 0, 0], ["K", "4e", 0.2145, 0.0584, 0.7419], ["Hg", "2d", 0.5, 0, 0.5], ["F", "4e", 0.1898, 0.1764, 0.4618], ["F", "4e", 0.2195, 0.7239, 0.4108], ["F", "4e", 0.4023, 0.0667, 0.2802]], "relaxed_in": "r²SCAN", "starting_structure": "a calculated one from the Alexandria database"}, "ground_state": {"method": "r²SCAN", "program": "dft", "energy_above_hull_meV_per_atom": 2, "band_gap_eV": 0.31, "band_gap_with_spin_orbit_eV": 0.33, "magnetic_order": "ferromagnetic", "kind_of_order_is_decided_in_this_method": false}, "notes_on_the_results": {"notes": ["Both edges belong to the minority spin.", "The gap with spin–orbit coupling is HSE06's, plus the 0.03 eV that the coupling adds to the gap in r²SCAN on this structure.", "The coupling changes the ground state's gap by at most a third, and on average narrows its direct gaps by under a third of the least one, so the bands are taken not to be inverted by it.", "The remaining notes are on the crystal's structure and ground state.", "The magnetic order is undecided, since the lowest states are too close to rank with confidence.", "The gap depends on the order: in r²SCAN and on the same k-points, another state, with opposed spins and no net moment, has a gap that is 0.10 eV wider."]}, "run_times": {"this_property": ["HSE06 single point with band energies (20 atoms, 24 k-points, bands at 6 k-points, spin-polarised): 97 s on 16 vCPUs (AMD EPYC)."]}}